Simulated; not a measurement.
{"series": "A free film of a compound in the phase monoclinic (P2₁/c) with (001) faces, 6 layers of cations thick, in a 2×1 cell, at its crystal's own lattice, bare, doped with 1 × (1 Ba for the host's cation and 1 O vacancy) in the cell", "what_changes": "the compound", "about": "These values are gathered from the members' own records, and the series may have further members that aren't given here. A pair of members is compared in the methods that have both. The methods disagree on it if two put it in opposite orders, each by more than any stated margin, and it's otherwise too close to tell if one is within that margin. Signs are counted likewise. A percentage is null where the mean size is within the margin. Agreement between methods doesn't show that they're right.", "quantities": [{"quantity": "the segregation energy from the second to the top layer, in eV for each atom of the first-named dopant", "methods_and_checks": ["Single points, in VASP unless another code is named, on r²SCAN+rVV10 structures that the learned potential PET-MAD searched, at 0 K with static nuclei. One-shot HSE06 is HSE06's energy and levels on r²SCAN+rVV10's orbitals, without self-consistency. Each member is in the lowest form that was found to keep its phase and its dopants' depth, and their sites in those needn't be alike. r²SCAN+rVV10's segregation energies, against 4 estimated from annealed surfaces (Y in ZrO2 and Al2O3, Ca in MgO and Mg in Al2O3): 143% off on average (our mark is 50%), and 3 are too large in size; 4 of 4 have the right sign. This missed our marks. Their trends across dopants, and the solution energies, are unchecked. A search with twice the effort, from another seed, found a lower form, by over 0.05 eV a cell, in 3 of 35 of the dopants' depths that keep their phase. The largest gain was 1.05 eV a cell, or 70% of their mean solution energy."], "members": [{"member": "HfO2", "note": "Its record lists doubts.", "r²SCAN+rVV10": -2.592, "r²SCAN": -2.493, "PBEsol": -2.234, "LDA": -2.461, "one-shot HSE06": -2.327}, {"member": "ZrO2", "note": "Its record lists doubts. With the dopants in the second layer, the O vacancy has ended at or partly at the top face, so the values there include its own segregation.", "r²SCAN+rVV10": -2.097, "r²SCAN": -2.042, "PBEsol": -1.913, "LDA": -2.177, "one-shot HSE06": -1.99}, {"member": "Hf0.5Zr0.5O2", "note": "Its record lists doubts.", "r²SCAN+rVV10": -2.301, "r²SCAN": -2.212, "PBEsol": -1.998, "LDA": -2.199, "one-shot HSE06": -2.071}], "agreement": {"margin": 0.03, "all methods": {"on_each_member's_sign": {"agree": 3, "disagree": 0}, "on_each_pair's_order": {"agree": 2, "disagree": 0, "too_close_to_tell": 1}}, "r²SCAN against r²SCAN+rVV10": {"on_each_member's_sign": {"agree": 3, "disagree": 0}, "on_each_pair's_order": {"agree": 3, "disagree": 0}, "mean_difference": 0.081, "mean_absolute_difference_as_percent_of_the_mean_size": 3.5, "mean_absolute_difference_in_changes_between_members_as_percent_of_their_mean_size": 8.9}, "PBEsol against r²SCAN+rVV10": {"on_each_member's_sign": {"agree": 3, "disagree": 0}, "on_each_pair's_order": {"agree": 3, "disagree": 0}, "mean_difference": 0.282, "mean_absolute_difference_as_percent_of_the_mean_size": 12.1, "mean_absolute_difference_in_changes_between_members_as_percent_of_their_mean_size": 35.2}, "LDA against r²SCAN+rVV10": {"on_each_member's_sign": {"agree": 3, "disagree": 0}, "on_each_pair's_order": {"agree": 2, "disagree": 0, "too_close_to_tell": 1}, "mean_difference": 0.051, "mean_absolute_difference_as_percent_of_the_mean_size": 4.5, "mean_absolute_difference_in_changes_between_members_as_percent_of_their_mean_size": 42.6}, "one-shot HSE06 against r²SCAN+rVV10": {"on_each_member's_sign": {"agree": 3, "disagree": 0}, "on_each_pair's_order": {"agree": 3, "disagree": 0}, "mean_difference": 0.201, "mean_absolute_difference_as_percent_of_the_mean_size": 8.6, "mean_absolute_difference_in_changes_between_members_as_percent_of_their_mean_size": 31.9}}}, {"quantity": "the solution energy in the top layer, against the dopants' and the host's own compounds, in eV for each atom of the first-named dopant", "methods_and_checks": ["Single points, in VASP unless another code is named, on r²SCAN+rVV10 structures that the learned potential PET-MAD searched, at 0 K with static nuclei. One-shot HSE06 is HSE06's energy and levels on r²SCAN+rVV10's orbitals, without self-consistency. Each member is in the lowest form that was found to keep its phase and its dopants' depth, and their sites in those needn't be alike. r²SCAN+rVV10's segregation energies, against 4 estimated from annealed surfaces (Y in ZrO2 and Al2O3, Ca in MgO and Mg in Al2O3): 143% off on average (our mark is 50%), and 3 are too large in size; 4 of 4 have the right sign. This missed our marks. Their trends across dopants, and the solution energies, are unchecked. A search with twice the effort, from another seed, found a lower form, by over 0.05 eV a cell, in 3 of 35 of the dopants' depths that keep their phase. The largest gain was 1.05 eV a cell, or 70% of their mean solution energy."], "members": [{"member": "HfO2", "note": "Its record lists doubts.", "r²SCAN+rVV10": -1.876, "r²SCAN": -1.744, "PBEsol": -1.797, "LDA": -2.161, "one-shot HSE06": -1.686}, {"member": "ZrO2", "note": "Its record lists doubts. With the dopants in the second layer, the O vacancy has ended at or partly at the top face, so the values there include its own segregation.", "r²SCAN+rVV10": -1.544, "r²SCAN": -1.452, "PBEsol": -1.463, "LDA": -1.775, "one-shot HSE06": -1.401}, {"member": "Hf0.5Zr0.5O2", "note": "Its record lists doubts.", "r²SCAN+rVV10": -1.821, "r²SCAN": -1.702, "PBEsol": -1.791, "LDA": -2.14, "one-shot HSE06": -1.68}], "agreement": {"margin": 0.03, "all methods": {"on_each_member's_sign": {"agree": 3, "disagree": 0}, "on_each_pair's_order": {"agree": 2, "disagree": 0, "too_close_to_tell": 1}}, "r²SCAN against r²SCAN+rVV10": {"on_each_member's_sign": {"agree": 3, "disagree": 0}, "on_each_pair's_order": {"agree": 3, "disagree": 0}, "mean_difference": 0.114, "mean_absolute_difference_as_percent_of_the_mean_size": 6.5, "mean_absolute_difference_in_changes_between_members_as_percent_of_their_mean_size": 12.0}, "PBEsol against r²SCAN+rVV10": {"on_each_member's_sign": {"agree": 3, "disagree": 0}, "on_each_pair's_order": {"agree": 2, "disagree": 0, "too_close_to_tell": 1}, "mean_difference": 0.0633, "mean_absolute_difference_as_percent_of_the_mean_size": 3.6, "mean_absolute_difference_in_changes_between_members_as_percent_of_their_mean_size": 15.4}, "LDA against r²SCAN+rVV10": {"on_each_member's_sign": {"agree": 3, "disagree": 0}, "on_each_pair's_order": {"agree": 2, "disagree": 0, "too_close_to_tell": 1}, "mean_difference": -0.278, "mean_absolute_difference_as_percent_of_the_mean_size": 15.9, "mean_absolute_difference_in_changes_between_members_as_percent_of_their_mean_size": 26.5}, "one-shot HSE06 against r²SCAN+rVV10": {"on_each_member's_sign": {"agree": 3, "disagree": 0}, "on_each_pair's_order": {"agree": 2, "disagree": 0, "too_close_to_tell": 1}, "mean_difference": 0.158, "mean_absolute_difference_as_percent_of_the_mean_size": 9.0, "mean_absolute_difference_in_changes_between_members_as_percent_of_their_mean_size": 14.8}}}, {"quantity": "the segregation energy from the middle to the top layer, in eV for each atom of the first-named dopant", "methods_and_checks": ["Single points, in VASP unless another code is named, on r²SCAN+rVV10 structures that the learned potential PET-MAD searched, at 0 K with static nuclei. One-shot HSE06 is HSE06's energy and levels on r²SCAN+rVV10's orbitals, without self-consistency. Each member is in the lowest form that was found to keep its phase and its dopants' depth, and their sites in those needn't be alike. r²SCAN+rVV10's segregation energies, against 4 estimated from annealed surfaces (Y in ZrO2 and Al2O3, Ca in MgO and Mg in Al2O3): 143% off on average (our mark is 50%), and 3 are too large in size; 4 of 4 have the right sign. This missed our marks. Their trends across dopants, and the solution energies, are unchecked. A search with twice the effort, from another seed, found a lower form, by over 0.05 eV a cell, in 3 of 35 of the dopants' depths that keep their phase. The largest gain was 1.05 eV a cell, or 70% of their mean solution energy."], "members": [{"member": "ZrO2", "note": "Its record lists doubts. With the dopants in the second layer, the O vacancy has ended at or partly at the top face, so the values there include its own segregation.", "r²SCAN+rVV10": -2.906, "r²SCAN": -2.908, "PBEsol": -2.648, "LDA": -2.784, "one-shot HSE06": -2.901}, {"member": "Hf0.5Zr0.5O2", "note": "Its record lists doubts.", "r²SCAN+rVV10": -3.324, "r²SCAN": -3.302, "PBEsol": -3.147, "LDA": -3.368, "one-shot HSE06": -3.353}], "agreement": {"margin": 0.03, "all methods": {"on_each_member's_sign": {"agree": 2, "disagree": 0}, "on_each_pair's_order": {"agree": 1, "disagree": 0}}, "r²SCAN against r²SCAN+rVV10": {"on_each_member's_sign": {"agree": 2, "disagree": 0}, "on_each_pair's_order": {"agree": 1, "disagree": 0}, "mean_difference": 0.01, "mean_absolute_difference_as_percent_of_the_mean_size": 0.4, "mean_absolute_difference_in_changes_between_members_as_percent_of_their_mean_size": 5.7}, "PBEsol against r²SCAN+rVV10": {"on_each_member's_sign": {"agree": 2, "disagree": 0}, "on_each_pair's_order": {"agree": 1, "disagree": 0}, "mean_difference": 0.218, "mean_absolute_difference_as_percent_of_the_mean_size": 7.0, "mean_absolute_difference_in_changes_between_members_as_percent_of_their_mean_size": 19.4}, "LDA against r²SCAN+rVV10": {"on_each_member's_sign": {"agree": 2, "disagree": 0}, "on_each_pair's_order": {"agree": 1, "disagree": 0}, "mean_difference": 0.039, "mean_absolute_difference_as_percent_of_the_mean_size": 2.7, "mean_absolute_difference_in_changes_between_members_as_percent_of_their_mean_size": 39.7}, "one-shot HSE06 against r²SCAN+rVV10": {"on_each_member's_sign": {"agree": 2, "disagree": 0}, "on_each_pair's_order": {"agree": 1, "disagree": 0}, "mean_difference": -0.012, "mean_absolute_difference_as_percent_of_the_mean_size": 0.5, "mean_absolute_difference_in_changes_between_members_as_percent_of_their_mean_size": 8.1}}}, {"quantity": "the segregation energy from the middle to the second layer, in eV for each atom of the first-named dopant", "methods_and_checks": ["Single points, in VASP unless another code is named, on r²SCAN+rVV10 structures that the learned potential PET-MAD searched, at 0 K with static nuclei. One-shot HSE06 is HSE06's energy and levels on r²SCAN+rVV10's orbitals, without self-consistency. Each member is in the lowest form that was found to keep its phase and its dopants' depth, and their sites in those needn't be alike. r²SCAN+rVV10's segregation energies, against 4 estimated from annealed surfaces (Y in ZrO2 and Al2O3, Ca in MgO and Mg in Al2O3): 143% off on average (our mark is 50%), and 3 are too large in size; 4 of 4 have the right sign. This missed our marks. Their trends across dopants, and the solution energies, are unchecked. A search with twice the effort, from another seed, found a lower form, by over 0.05 eV a cell, in 3 of 35 of the dopants' depths that keep their phase. The largest gain was 1.05 eV a cell, or 70% of their mean solution energy."], "members": [{"member": "ZrO2", "note": "Its record lists doubts. With the dopants in the second layer, the O vacancy has ended at or partly at the top face, so the values there include its own segregation.", "r²SCAN+rVV10": -0.809, "r²SCAN": -0.866, "PBEsol": -0.735, "LDA": -0.607, "one-shot HSE06": -0.911}, {"member": "Hf0.5Zr0.5O2", "note": "Its record lists doubts.", "r²SCAN+rVV10": -1.023, "r²SCAN": -1.09, "PBEsol": -1.15, "LDA": -1.168, "one-shot HSE06": -1.283}], "agreement": {"margin": 0.03, "all methods": {"on_each_member's_sign": {"agree": 2, "disagree": 0}, "on_each_pair's_order": {"agree": 1, "disagree": 0}}, "r²SCAN against r²SCAN+rVV10": {"on_each_member's_sign": {"agree": 2, "disagree": 0}, "on_each_pair's_order": {"agree": 1, "disagree": 0}, "mean_difference": -0.062, "mean_absolute_difference_as_percent_of_the_mean_size": 6.8, "mean_absolute_difference_in_changes_between_members_as_percent_of_their_mean_size": 4.7}, "PBEsol against r²SCAN+rVV10": {"on_each_member's_sign": {"agree": 2, "disagree": 0}, "on_each_pair's_order": {"agree": 1, "disagree": 0}, "mean_difference": -0.0265, "mean_absolute_difference_as_percent_of_the_mean_size": 11.0, "mean_absolute_difference_in_changes_between_members_as_percent_of_their_mean_size": 93.9}, "LDA against r²SCAN+rVV10": {"on_each_member's_sign": {"agree": 2, "disagree": 0}, "on_each_pair's_order": {"agree": 1, "disagree": 0}, "mean_difference": 0.0285, "mean_absolute_difference_as_percent_of_the_mean_size": 18.9, "mean_absolute_difference_in_changes_between_members_as_percent_of_their_mean_size": 162.1}, "one-shot HSE06 against r²SCAN+rVV10": {"on_each_member's_sign": {"agree": 2, "disagree": 0}, "on_each_pair's_order": {"agree": 1, "disagree": 0}, "mean_difference": -0.181, "mean_absolute_difference_as_percent_of_the_mean_size": 19.8, "mean_absolute_difference_in_changes_between_members_as_percent_of_their_mean_size": 73.8}}}, {"quantity": "the solution energy in the middle, against the dopants' and the host's own compounds, in eV for each atom of the first-named dopant", "methods_and_checks": ["Single points, in VASP unless another code is named, on r²SCAN+rVV10 structures that the learned potential PET-MAD searched, at 0 K with static nuclei. One-shot HSE06 is HSE06's energy and levels on r²SCAN+rVV10's orbitals, without self-consistency. Each member is in the lowest form that was found to keep its phase and its dopants' depth, and their sites in those needn't be alike. r²SCAN+rVV10's segregation energies, against 4 estimated from annealed surfaces (Y in ZrO2 and Al2O3, Ca in MgO and Mg in Al2O3): 143% off on average (our mark is 50%), and 3 are too large in size; 4 of 4 have the right sign. This missed our marks. Their trends across dopants, and the solution energies, are unchecked. A search with twice the effort, from another seed, found a lower form, by over 0.05 eV a cell, in 3 of 35 of the dopants' depths that keep their phase. The largest gain was 1.05 eV a cell, or 70% of their mean solution energy."], "members": [{"member": "ZrO2", "note": "Its record lists doubts. With the dopants in the second layer, the O vacancy has ended at or partly at the top face, so the values there include its own segregation.", "r²SCAN+rVV10": 1.362, "r²SCAN": 1.456, "PBEsol": 1.185, "LDA": 1.009, "one-shot HSE06": 1.5}, {"member": "Hf0.5Zr0.5O2", "note": "Its record lists doubts.", "r²SCAN+rVV10": 1.503, "r²SCAN": 1.599, "PBEsol": 1.356, "LDA": 1.228, "one-shot HSE06": 1.673}], "agreement": {"margin": 0.03, "all methods": {"on_each_member's_sign": {"agree": 2, "disagree": 0}, "on_each_pair's_order": {"agree": 1, "disagree": 0}}, "r²SCAN against r²SCAN+rVV10": {"on_each_member's_sign": {"agree": 2, "disagree": 0}, "on_each_pair's_order": {"agree": 1, "disagree": 0}, "mean_difference": 0.095, "mean_absolute_difference_as_percent_of_the_mean_size": 6.6, "mean_absolute_difference_in_changes_between_members_as_percent_of_their_mean_size": 1.4}, "PBEsol against r²SCAN+rVV10": {"on_each_member's_sign": {"agree": 2, "disagree": 0}, "on_each_pair's_order": {"agree": 1, "disagree": 0}, "mean_difference": -0.162, "mean_absolute_difference_as_percent_of_the_mean_size": 11.3, "mean_absolute_difference_in_changes_between_members_as_percent_of_their_mean_size": 21.3}, "LDA against r²SCAN+rVV10": {"on_each_member's_sign": {"agree": 2, "disagree": 0}, "on_each_pair's_order": {"agree": 1, "disagree": 0}, "mean_difference": -0.314, "mean_absolute_difference_as_percent_of_the_mean_size": 21.9, "mean_absolute_difference_in_changes_between_members_as_percent_of_their_mean_size": 55.3}, "one-shot HSE06 against r²SCAN+rVV10": {"on_each_member's_sign": {"agree": 2, "disagree": 0}, "on_each_pair's_order": {"agree": 1, "disagree": 0}, "mean_difference": 0.154, "mean_absolute_difference_as_percent_of_the_mean_size": 10.8, "mean_absolute_difference_in_changes_between_members_as_percent_of_their_mean_size": 22.7}}}]}